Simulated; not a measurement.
{"formula": "Ac2H5", "space_group": "I4_1/amd", "property": "electric field gradients and quadrupole couplings", "method": {"name": "r²SCAN", "program": "dft", "known_error": "In our tests on 74 crystals, 83 quadrupole couplings of various elements lay typically 10% from the measured ones, and within 25% four times in five, though small ones can be far off."}, "notes": ["The gradients are for atoms at rest. Vzz is the tensor's principal value of largest size. A coupling is the size of eQVzz/h, for the isotope's tabulated quadrupole moment Q (Stone, IAEA, INDC(NDS)-0833, 2021). A site's number counts its element's sites in the structure's order.", "We haven't compared a gradient at Ac with measurement, so the known error doesn't cover it.", "Our tests had no ²H.", "The values leave out spin–orbit coupling."], "caution": "Some of these results are doubtful; see the notes after them.", "values": {"sites": {"Ac": {"Vzz_1e21_V_per_m2": 4.29, "asymmetry": 0.12}, "H1": {"Vzz_1e21_V_per_m2": -0.12, "asymmetry": 0.0, "Vzz_axis": "along c", "isotope": "2H", "quadrupole_coupling_size_MHz": 0.0083, "highest_NQR_line_MHz": 0.0062}, "H2": {"Vzz_1e21_V_per_m2": -0.07, "asymmetry": 0.84, "Vzz_axis": "at 86° to its shortest bond (to Ac)", "isotope": "2H", "quadrupole_coupling_size_MHz": 0.005, "highest_NQR_line_MHz": 0.0048}}}, "structure": {"origin_choice": 2, "cell": {"a": 5.813, "c": 11.938}, "sites": [["Ac", "8e", 0, 0.25, 0.1221], ["H", "4a", 0, 0.75, 0.125], ["H", "16f", 0.2657, 0, 0]], "relaxed_in": "r²SCAN", "starting_structure": "a guess, made by putting other elements into another crystal's structure, and relaxing or resizing it with learned potentials"}, "ground_state": {"method": "r²SCAN", "program": "dft", "energy_above_hull_meV_per_atom": 1, "magnetic_order": "none"}, "notes_on_the_results": {"notes": ["At Ac, a coarser mesh of k-points may change the gradient by up to a quarter, or by 0.04 × 10²¹ V/m² where it is small.", "Where the asymmetry is near 1, Vzz's sign and axis say little."]}, "run_times": {"this_property": ["r²SCAN single point with electric field gradients (14 atoms, 972 k-points): 9 s on 16 vCPUs (Intel Xeon).", "r²SCAN single point with electric field gradients (14 atoms, 432 k-points): 19 s on 4 vCPUs (Intel Xeon).", "Together these used 3.7 vCPU-minutes."]}}